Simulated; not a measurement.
{"formula": "Ba2MgPd3As4", "space_group": "P-4m2", "property": "electric field gradients and quadrupole couplings", "method": {"name": "r²SCAN", "program": "dft", "known_error": "In our tests on 74 crystals, 83 quadrupole couplings of various elements lay typically 10% from the measured ones, and within 25% four times in five, though small ones can be far off."}, "notes": ["The gradients are for atoms at rest. Vzz is the tensor's principal value of largest size. A coupling is the size of eQVzz/h, for the isotope's tabulated quadrupole moment Q (Stone, IAEA, INDC(NDS)-0833, 2021). A site's number counts its element's sites in the structure's order."], "caution": "Some of these results are doubtful; see the notes after them.", "structure": {"cell": {"a": 4.523, "c": 10.642}, "sites": [["Ba", "2g", 0, 0.5, 0.2593], ["Mg", "1a", 0, 0, 0], ["Pd", "1b", 0.5, 0.5, 0], ["Pd", "2g", 0, 0.5, 0.611], ["As", "1c", 0.5, 0.5, 0.5], ["As", "1d", 0, 0, 0.5], ["As", "2g", 0, 0.5, 0.8608]], "relaxed_in": "r²SCAN", "starting_structure": "a calculated one from the Alexandria database"}, "values": {"sites": {"Ba": {"Vzz_1e21_V_per_m2": -2.62, "asymmetry": 0.87, "isotope": "137Ba", "quadrupole_coupling_size_MHz": 15.0, "highest_NQR_line_MHz": 8.38}, "Mg": {"Vzz_1e21_V_per_m2": 0.19, "asymmetry": 0.0, "isotope": "25Mg", "quadrupole_coupling_size_MHz": 0.92, "highest_NQR_line_MHz": 0.276}, "Pd1": {"Vzz_1e21_V_per_m2": null}, "Pd2": {"Vzz_1e21_V_per_m2": null}, "As1": {"Vzz_1e21_V_per_m2": -14.9, "asymmetry": 0.0, "Vzz_axis": "along c", "isotope": "75As", "quadrupole_coupling_size_MHz": 112, "highest_NQR_line_MHz": 55.9}, "As2": {"Vzz_1e21_V_per_m2": -15.0, "asymmetry": 0.0, "Vzz_axis": "along c", "isotope": "75As", "quadrupole_coupling_size_MHz": 112, "highest_NQR_line_MHz": 56.2}, "As3": {"Vzz_1e21_V_per_m2": -8.08, "asymmetry": 0.16, "Vzz_axis": "at right angles to c", "isotope": "75As", "quadrupole_coupling_size_MHz": 60.8, "highest_NQR_line_MHz": 30.5}}}, "ground_state": {"method": "r²SCAN", "program": "dft", "energy_above_hull_meV_per_atom": 33, "magnetic_order": "none"}, "notes_on_the_results": {"notes": ["In 10²¹ V/m², Vzz comes out as +1.25 (asymmetry 0.00) at Pd1 and −3.36 (asymmetry 0.11) at Pd2. That isn't given as a value, since it's what is left of large parts that cancel, on which our codes have disagreed.", "By Löwdin's projections, As1's p orbital along the axis of Vzz holds 1.30 electrons, and the two across it 1.09 each on average; As2's p orbital along the axis of Vzz holds 1.30 electrons, and the two across it 1.09 each on average; As3's p orbital along the axis of Vzz holds 1.45 electrons, and the two across it 1.31 each on average. These counts move charge from anions to cations, so they compare only between sites with like neighbours, and to about 0.03 electron. In our tests such counts followed large changes of a gradient, but not always those of about 10%.", "At Ba and Mg, a coarser mesh of k-points may change the gradient by up to a quarter, or by 0.04 × 10²¹ V/m² where it is small.", "Where the asymmetry is near 1, Vzz's sign and axis say little."]}, "run_times": {"this_property": ["r²SCAN single point with electric field gradients (10 atoms, 1,800 k-points): 29 s on 16 vCPUs (AMD EPYC).", "r²SCAN single point with electric field gradients (10 atoms, 800 k-points): 57 s on 4 vCPUs (AMD EPYC).", "r²SCAN single point (10 atoms, 384 k-points): 40 s on 4 vCPUs (AMD EPYC).", "Together these used 14 vCPU-minutes."]}}